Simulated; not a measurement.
{"formula": "CaPbZn2F8", "space_group": "I-4", "property": "refractive index and optical absorption", "method": {"name": "r²SCAN with spin–orbit coupling, by independent particles, with the shift that would give HSE06's gap without the coupling, and without excitons, local fields or phonons", "program": "dft", "known_error": "In our tests it missed 15 measured gaps of compounds of Tl, Pb or Bi by 0.4 eV on average, mostly too low, and eight refractive indices were 4% too high."}, "notes": ["Each transition is smeared by 0.1 eV, which limits how well an onset is placed.", "In our tests on five halides of Tl or Pb, HSE06's gap with the coupling was 0.4 to 1.0 eV narrower than the measured one.", "The remaining notes are on the crystal's structure and ground state.", "Without spin–orbit coupling, the gap in r²SCAN of a halide of Tl or Pb is typically about 10% too narrow.", "With spin–orbit coupling a gap in r²SCAN is usually too narrow, so it needn't be nearer the real one than the gap without."], "structure": {"cell": {"a": 5.382, "c": 11.428}, "sites": [["Ca", "2a", 0, 0, 0], ["Pb", "2c", 0, 0.5, 0.25], ["Zn", "2b", 0, 0, 0.5], ["Zn", "2d", 0, 0.5, 0.75], ["F", "8g", 0.158, 0.2442, 0.8414], ["F", "8g", 0.183, 0.7463, 0.419]], "relaxed_in": "r²SCAN", "starting_structure": "a calculated one from the Alexandria database"}, "values": {"refractive_index_at_long_wavelengths": 1.6, "electronic_permittivity": 2.55, "refractive_index_at_589_nm": 1.62, "refractive_index_at_589_nm_by_polarisation": {"across c": 1.62, "along c": 1.61}, "birefringence_at_long_wavelengths": 0.005, "birefringence_at_589_nm": 0.005, "abbe_number": 48, "onset_of_direct_absorption_at_1_per_μm_eV": 6.22, "onset_above_band_gap_eV": 0.01, "onset_of_direct_absorption_at_10_per_μm_eV": 6.24, "direct_absorption_at_589_nm_per_μm": 0, "efficiency_of_an_ideal_solar_cell_0.5_μm_thick_by_direct_absorption_percent": 0.0}, "ground_state": {"method": "r²SCAN", "program": "dft", "energy_above_hull_meV_per_atom": 29, "magnetic_order": "none"}, "notes_on_the_results": {"notes": ["Every transition is moved up by 1.10 eV, which without the coupling would make the least direct gap 6.55 eV, as in HSE06. The coupling narrows r²SCAN's least direct gap by 0.33 eV, to 5.12 eV, which the shift makes 6.22 eV. It narrows r²SCAN's band gap by 0.34 eV, and the same change turns the 6.55 eV in HSE06 into 6.21 eV.", "Up to 13 eV, the mean ε₂, smoothed by 0.1 eV, has peaks of 3.0 at 6.5 eV, 2.3 at 7.8 eV, 1.8 at 9.0 eV and 1.8 at 11.1 eV.", "Without the coupling, by the same functional and shift, absorption would reach 1 per μm at 6.55 eV, which is at its band gap of 6.55 eV; the index at 589 nm would be 1.60; the Abbe number would be 52.9; a film's efficiency would be 0.0%."]}, "run_times": {"this_property": ["r²SCAN single point, 2 runs (12 atoms): 6 s (75 k-points) and 14 s (245 k-points) on 4 vCPUs (AMD EPYC).", "HSE06 single point with band energies (12 atoms, 32 k-points, bands at 5 k-points): 17 s on 16 vCPUs (Intel Xeon).", "r²SCAN+SOC single point with band energies (12 atoms, 75 k-points, with a search for the band edges over many further k-points): 16 s on 16 vCPUs (AMD EPYC).", "r²SCAN+SOC single point with independent-particle optics (12 atoms, 75 k-points, 4,800-point k-mesh for the optics, 188 bands): 11 min on 16 vCPUs (Intel Xeon).", "r²SCAN single point with independent-particle optics (12 atoms, 75 k-points, 4,800-point k-mesh for the optics, 94 bands): 46 s on 16 vCPUs (AMD EPYC).", "r²SCAN single point with independent-particle optics (12 atoms, 128 k-points, 94 bands, k·p interpolation between the k-points): 27 s on 4 vCPUs (AMD EPYC).", "Together these used 3.2 vCPU-hours."]}}